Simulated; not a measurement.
{"formula": "MoAlSi", "space_group": "P3_212", "property": "relaxed structure and formation energy", "method": {"name": "r²SCAN", "program": "dft", "known_error": "On alloys and other crystals with few anions or none in our tests, it missed measured formation enthalpies by 0.05 eV per atom and volumes by 1.5% on average. Its competing phases and elements may have used any of our builds. Put on one zero, their energies agreed within 0.13 meV per atom in nine of ten, but about one magnetic run in fifty ended in another state."}, "notes": ["A learned potential took the relaxation's first steps, and DFT finished it. No distortion of lower symmetry was looked for, except any that an order of spins or orbitals brings, so the crystal may be unstable against one.", "The hull is built from a list of measured and predicted phases of these elements, in the same method. Most of those were relaxed by a learned potential and then loosely by DFT, which in a few left the potential's cell as it was.", "In our tests the cohesive energies of 22 transition metals missed by 0.4 eV per atom on average, and a compound carries its elements' errors in proportion.", "The states at the Fermi level are averaged over about 0.1 eV.", "The formation energy is relative to bcc Mo, fcc Al and diamond Si.", "Our list of phases has no other structure of this formula, so none was compared.", "The relaxed crystal is itself among the listed phases, one from the Materials Project."], "values": {"formation_energy_eV_per_atom": -0.405, "energy_above_hull_meV_per_atom": 17, "cohesive_energy_eV_per_atom": 5.03, "band_gap_eV": 0.0, "states_at_fermi_level_per_eV_per_atom": 0.54, "unenhanced_sommerfeld_coefficient_mJ_per_K2_per_mol_of_atoms": 1.28, "density_g_per_cm3": 5.9, "volume_Å3_per_atom": 14.16, "magnetic_order": "none", "dimensions_of_bonding": 3, "is_polar": false, "nearest_neighbours_Å": {"Al–Si": 2.57, "Mo–Si": 2.58}, "neighbours": {"Mo": "5 Si (2 at 2.58 and 3 at 2.73 Å), 5 Al (2 at 2.60, 2 at 2.71 and 1 at 2.78 Å) and 4 Mo (2 at 3.17 and 2 at 3.29 Å)", "Al": "5 Si (2 at 2.57, 1 at 2.69 and 2 at 2.75 Å) and 5 Mo (2 at 2.60, 2 at 2.71 and 1 at 2.78 Å)", "Si": "5 Al (2 at 2.57, 1 at 2.69 and 2 at 2.75 Å) and 5 Mo (2 at 2.58 and 3 at 2.73 Å)"}, "shortest_distances_of_other_pairs_Å": {"Si–Si": 3.17, "Al–Al": 3.22}, "lowest_mixture_of_other_formulas": [{"formula": "Mo2AlSi3", "space_group": "P1", "share_of_atoms": 0.617, "formation_energy_eV_per_atom": -0.449, "structure_is_by_analogy": true}, {"formula": "Mo3Al8", "space_group": "C2/m", "share_of_atoms": 0.317, "formation_energy_eV_per_atom": -0.372, "structure_is_from": "the Materials Project"}, {"formula": "Mo5Si3", "space_group": "I4/mcm", "share_of_atoms": 0.066, "formation_energy_eV_per_atom": -0.399, "structure_is_from": "the Materials Project"}], "energy_above_that_mixture_meV_per_atom": 17}, "structure": {"cell": {"a": 4.729, "c": 6.582}, "sites": [["Mo", "3a", 0.161, 0.839, "2/3"], ["Al", "3a", 0.5002, 0.4998, "2/3"], ["Si", "3a", 0.8282, 0.1718, "2/3"]], "relaxed_in": "r²SCAN", "before_relaxation": {"source": "a calculated one from the Materials Project", "space_group": "P3_212", "cell": {"a": 4.729, "c": 6.577}, "sites": [["Mo", "3a", 0.1608, 0.8392, "2/3"], ["Al", "3a", 0.5003, 0.4997, "2/3"], ["Si", "3a", 0.8278, 0.1722, "2/3"]]}}, "notes_on_the_results": {"notes": ["No lower state came from starting with parallel or opposed spins."]}, "run_times": {"relaxation_and_ground_state": ["The learned potential PET-MAD, first guess at the structure, which DFT may not use (9 atoms): 16 s on 4 vCPUs (AMD EPYC).", "r²SCAN single point, 11 runs: from 7 s (9 atoms, 294 k-points, light settings) to 54 s (18 atoms, 162 k-points, spin-polarised, light settings) on 4 vCPUs, summing to 4.7 min.", "r²SCAN single point, 2 runs (spin-polarised, light settings): 4 s (9 atoms, 294 k-points) and 6 s (18 atoms, 147 k-points) on 16 vCPUs (AMD EPYC).", "r²SCAN relaxation (9 atoms, 384 k-points, 6 steps): 13 s on 4 vCPUs (AMD EPYC 9R45).", "r²SCAN single point with band energies (9 atoms, 384 k-points, bands at 185 k-points): 29 s on 4 vCPUs (Intel Xeon Platinum 8488C).", "Together these used 25 vCPU-minutes."]}}